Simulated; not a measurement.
{"formula": "BaSiO3", "space_group": "P2_12_12_1", "property": "point defect", "of": {"defect": "interstitial H"}, "method": {"name": "DD-RSH-CAM supercell at one k-point, with the atoms relaxed from where r²SCAN left them after a search in PBEsol, and corrected for its size, with r²SCAN's changes of energy in a larger supercell of 160 atoms", "program": "VASP 6.6.1, with our DFT code for the band gap and the permittivities, and pydefect 0.10.1 for the correction", "known_error": "Hydrogen's levels were 0.13 eV from measured ones on average in eight semiconductors, though in wide gaps it came out deep where a shallow state is also seen; those tests had no larger supercell and no relaxation in the hybrid."}, "notes": ["Charges from +1 to −1 were calculated, in a supercell of 80 atoms whose images lie 10.8 Å apart. There, at one mean-value k-point, away from Γ, VASP relaxed 17 defect structures with PBEsol, and then, with r²SCAN, the best at each charge that the defect held. A relaxation stops, often at its first step in the second functional, once it is predicted to gain under 4 meV more in the first or 8 meV in the second, and that gain is counted. One that runs out of steps may have up to 50 meV left. The size correction (after Kumagai and Oba) uses a static permittivity of 10.3 to 16.2 by axis.", "VASP then relaxed the perfect cell and three of the defect's structures in DD-RSH-CAM, on the same lattice. The perfect cell's atoms moved by up to 0.08 Å, which gained 0.56 eV, and the defect's structures were given the same moves beforehand. The valence-band top is the perfect cell's highest level, moved by r²SCAN's step from its k-point to the true top, and the gap of 8.6 eV is DD-RSH-CAM's by our DFT code. DD-RSH-CAM's share of exact exchange falls from 100% at short range to 35% at long range, which is the inverse of the crystal's electronic permittivity, and is half way between at 0.3 Å.", "Only its likeliest places were calculated, so a lower one may have been missed. Only the nearest neighbours are listed, so longer bonds may be left out.", "In our tests on nine oxides of Zn, Cd or main-group metals, DD-RSH-CAM's gap was always wider than the measured one, by 0.7 eV on average. So this gap may be too wide, and levels may lie nearer one edge or both than is given.", "The remaining notes are on the crystal's structure and ground state.", "A real form can lie above another if it is made at high pressure or temperature. DFT can also misrank two forms, as r²SCAN puts rutile above anatase, and hcp Co above bcc.", "The gap in r²SCAN is typically 20 to 30% too narrow, by our tests."], "structure": {"cell": {"a": 4.589, "b": 5.618, "c": 12.475}, "sites": [["Ba", "4a", 0.229, 0.1867, 0.1426], ["Si", "4a", 0.1759, 0.8004, 0.9266], ["O", "4a", 0.1771, 0.2794, 0.5434], ["O", "4a", 0.2408, 0.0762, 0.904], ["O", "4a", 0.2436, 0.6141, 0.8329]], "relaxed_in": "r²SCAN", "starting_structure": "a calculated one from the Materials Project"}, "values": {"host_band_gap_eV": 8.61, "stable_charges": [1, -1], "transition_levels": [{"charges": "+1/-1", "above_valence_band_eV": 6.06, "below_conduction_band_eV": 2.55}]}, "ground_state": {"method": "r²SCAN", "program": "our DFT code", "energy_above_hull_meV_per_atom": 15, "magnetic_order": "none"}, "notes_on_the_results": {"notes": ["With r²SCAN, VASP also relaxed the states that are stable or nearly so in a larger supercell, of 160 atoms whose images lie 14.5 Å apart, and corrected them likewise. That changed their energies by −0.10 eV at +1, 0.00 eV at 0 and +0.05 eV at −1. DD-RSH-CAM wasn't run in that cell, and its energies at those charges are given the same changes.", "As the Fermi level rises through the gap, the defect's charge goes from +1 to −1. (+1/−1) lies 6.06 eV above the valence-band top and 2.55 eV below the conduction-band bottom. It takes more than one electron at once (negative U), and there the charge 0 lies 1.21 eV higher.", "Counting from the valence-band top, the study from r²SCAN's energies, in HSE06's gap of 6.4 eV, has (+1/−1) at 4.29 eV. That puts (+1/−1) 2.09 eV below HSE06's conduction-band bottom.", "At a charge of +1, it has 1 O at 1.00 Å. At a charge of −1, it has 1 Si at 1.70 Å and 2 Ba at 2.52 to 2.55 Å.", "The defect's own relaxation in DD-RSH-CAM gained 0.13 eV at +1, 0.01 eV at 0 and 0.05 eV at −1.", "From H₂ gas at 1000 K and 1 bar, whatever else that would form, H⁺ costs −4.09 eV with the Fermi level at the valence-band top.", "The remaining notes are on the crystal's structure and ground state.", "The crystal lies 15 meV per atom above another structure of this formula, one from the Materials Project in space group C2/c."]}, "run_times": {"this_property": ["Our DFT code, r²SCAN DFPT permittivity and Born charges with their ground state (20 atoms, 32 k-points, further k-points of its own for the field's response): 21 s on 16 vCPUs (Intel Xeon).", "Our DFT code, RPA@r²SCAN dielectric matrix at one q-point with its ground state (20 atoms, 4 k-points, 1,342 empty bands, 150 eV screening cutoff): 86 s on 16 vCPUs (AMD EPYC).", "Our DFT code, DD-RSH-CAM single point (20 atoms, 18 k-points): 1.8 min on 16 vCPUs (Intel Xeon Platinum 8259CL).", "Our DFT code, DD-RSH-CAM's screened stand-in single point with band energies (20 atoms, 18 k-points, bands at 7 k-points): 2.2 min on 16 vCPUs (Intel Xeon 6975P-C).", "Our DFT code, r²SCAN single point (20 atoms, 32 k-points): 8 s on 4 vCPUs (AMD EPYC 9R45).", "Our DFT code, HSE06 single point with band energies (20 atoms, 18 k-points, bands at 7 k-points): 71 s on 16 vCPUs (AMD EPYC 9R45).", "Our DFT code, r²SCAN single point with band energies (20 atoms, 64 k-points, bands at 4 k-points): 16 s on 4 vCPUs (Intel Xeon 6975P-C).", "Our DFT code, r²SCAN DFPT Γ-point phonons, permittivity and Born charges with their ground state (20 atoms, 32 k-points, further k-points of its own for the field's response): 47 s on 16 vCPUs (AMD EPYC).", "pydefect, finite-size charge corrections, 20 runs: 2 s each on 4 vCPUs (Intel Xeon), summing to 40 s.", "Its runs, timed or not, include those on the perfect crystal, and the semilocal search for the defect's structures."]}}